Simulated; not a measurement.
{"formula": "HfO2", "space_group": "Pca2_1", "property": "point defect", "of": {"defect": "Gd on Hf's site"}, "method": {"name": "HSE06 supercell at one k-point, with the atoms relaxed from where r²SCAN left them after a search in PBEsol, and corrected for its size, with r²SCAN's changes of energy in a larger supercell of 192 atoms, with the 4f electrons of Gd held in the core, as many as Gd³⁺ has", "program": "VASP 6.6.1, with our DFT code for the band gap and the permittivities, and pydefect 0.10.1 for the correction", "known_error": "This sort of defect wasn't checked systematically, but donors' levels deeper than 0.1 eV were 0.3 eV from measured ones on average, and anion vacancies' 0.5 eV; any level at which the 4f shell of Gd gains or loses an electron is missing, and so is any charge that needs one; it binds localised holes less deeply than our study in r²SCAN, by up to 2 eV in the widest gaps; those tests had no larger supercell and no relaxation in the hybrid. This method failed a later check on impurities of many sorts, though it would have passed without the cases in Ge. It missed 11 of 52 measured levels, and we allowed at most a fifth. With each missed one put at a band edge, it was off by 17% of the gap on average, and a guess of mid-gap by 24%. That leaves out 54 more, which it hadn't settled or hadn't been run for. Of the 33 in hosts other than Ge it missed 2, and was off by 9%, against that guess's 24%."}, "notes": ["Charges from +1 to −1 were calculated, in a supercell of 96 atoms whose images lie 10.5 Å apart. There, at one mean-value k-point, away from Γ, VASP relaxed 25 defect structures with PBEsol, and then, with r²SCAN, the best at each charge that the defect held. A relaxation stops, often at its first step in the second functional, once it is predicted to gain under 4 meV more in the first or 8 meV in the second, and that gain is counted. One that runs out of steps may have up to 50 meV left. The size correction (after Kumagai and Oba) uses a static permittivity of 19 to 24 by axis.", "The 4f electrons of Gd are held in the core, so any band edge, level or trapping that they would bring is left out.", "This Gd has no valence electron left to give once the defect's charge is −1, so at +1 the further holes are on the host's atoms, some of which may have formed a new bond. Only the nearest neighbours are listed, so longer bonds may be left out.", "The remaining notes are on the crystal's structure and ground state.", "The gap in r²SCAN is typically 20 to 30% too narrow, by our tests."], "caution": "Some of these results are doubtful; see the notes after them.", "values": {"host_band_gap_eV": 6.08, "stable_charges": [1, -1], "transition_levels": [{"charges": "+1/-1", "above_valence_band_eV": 0.69, "below_conduction_band_eV": 5.4}]}, "structure": {"cell": {"a": 5.247, "b": 5.031, "c": 5.06}, "sites": [["Hf", "4a", 0.0325, 0.233, 0], ["O", "4a", 0.133, 0.43, 0.3602], ["O", "4a", 0.2321, 0.9611, 0.7499]], "relaxed_in": "r²SCAN", "starting_structure": "a calculated one from the Materials Project"}, "ground_state": {"method": "r²SCAN", "program": "our DFT code", "energy_above_hull_meV_per_atom": 20, "magnetic_order": "none"}, "notes_on_the_results": {"notes": ["VASP then relaxed the perfect cell and three of the defect's structures in HSE06, on the same lattice. The perfect cell's atoms moved by up to 0.01 Å, which gained 0.02 eV, and the defect's structures were given the same moves beforehand. The valence-band top is the perfect cell's highest level, moved by r²SCAN's step from its k-point to the true top, and the gap of 6.1 eV is HSE06's by our DFT code. These values leave out spin–orbit coupling, which narrows the ground state's gap by 0.05 eV.", "With r²SCAN, VASP also relaxed the states that are stable or nearly so in a larger supercell, of 192 atoms whose images lie 14.3 Å apart, and corrected them likewise. That changed their energies by 0.00 eV at +1, −0.06 eV at 0 and −0.02 eV at −1. HSE06 wasn't run in that cell, and its energies at those charges are given the same changes.", "As the Fermi level rises through the gap, the defect's charge goes from +1 to −1. (+1/−1) lies 0.69 eV above the valence-band top and 5.40 eV below the conduction-band bottom. It takes more than one electron at once (negative U), and there the charge 0 lies 0.10 eV higher.", "Counting from the valence-band top, the study from r²SCAN's energies, in the same gap, has (+1/0) unsettled at 0.21 eV; (0/−1) at 0.85 eV. That study's energy at a charge of 0 isn't plain r²SCAN's, whose self-interaction tends to spread a carrier. The trapped hole's energy is taken from its orbital, as calculated in the same structure without that carrier.", "At a charge of −1, it has 7 O at 2.17 to 2.37 Å, where Hf had 7 O at 2.03 to 2.25 Å. At a charge of +1, it has 7 O at 2.12 to 2.38 Å, where Hf had 7 O at 2.03 to 2.25 Å, and lies 0.3 Å off the site, and one O atom has moved 1.0 Å off its site.", "The defect's own relaxation in HSE06 gained 0.04 eV at +1, 0.02 eV at 0 and 0.00 eV at −1. With self-interaction taken out, the study in r²SCAN traps a hole 0.85 eV from the valence-band top, at a charge of 0. Methods can differ by half an eV or more on such a carrier, even on one structure.", "The following capture's numbers are only for information, and aren't settled, since one of its two states isn't counted as stable. At a charge of 0 the defect can capture an electron from the conduction-band bottom, which frees 5.50 eV. The atoms then move, by 3.2 amu^½ Å in mass-weighted distance, and give 1.26 eV to phonons, so the emission peaks at 4.24 eV. Of that relaxation, 0.32 eV is the correction for the cell's size, mostly for the ions' polarisation beyond it. The motion and its forces are only those within the cell. By the forces that set off that motion, the phonons' mean energy is 51 meV, and so the Huang–Rhys factor is 25. That makes the band 0.59 eV wide at half its height in the cold, and 0.68 eV at 300 K. The two states' parabolas cross 3.6 eV up, which is the classical barrier to capture without light. Any error in HSE06's gap passes into these energies. This capture is at the level (0/−1), 0.59 eV above the valence-band top and 5.50 eV below the conduction-band bottom. That isn't among the levels above, since the state at a charge of 0 misses being stable by 0.10 eV where it comes nearest. In that state, with one unpaired electron and 60% of the atoms' spin on one O, it has 7 O at 2.16 to 2.44 Å, where Hf had 7 O at 2.03 to 2.25 Å.", "HSE06 often makes so wide a gap too narrow, by a few tenths of an eV or, in the widest, by over 2 eV, so levels may lie further from one edge or both than is given, and one just inside the true gap may be missed.", "The remaining notes are on the crystal's structure and ground state.", "The crystal lies 20 meV per atom above another structure of this formula, a measured one (COD 1528988) in space group P2_1/c."]}, "run_times": {"this_property": ["Our DFT code, r²SCAN single point (12 atoms, 96 k-points): 13 s on 4 vCPUs (AMD EPYC).", "Our DFT code, HSE06 single point with band energies (12 atoms, 36 k-points, bands at 10 k-points): 60 s on 16 vCPUs (AMD EPYC).", "Our DFT code, r²SCAN single point with band energies (12 atoms, 128 k-points, bands at 4 k-points): 17 s on 4 vCPUs (AMD EPYC).", "Our DFT code, r²SCAN DFPT Γ-point phonons, permittivity and Born charges with their ground state (12 atoms, 96 k-points, further k-points of its own for the field's response): 32 s on 16 vCPUs (AMD EPYC).", "pydefect, finite-size charge corrections, 41 runs: 2 to 5 s each on 4 vCPUs, summing to 2.1 min.", "Its runs, timed or not, include those on the perfect crystal, and the semilocal search for the defect's structures."]}}